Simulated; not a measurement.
{"formula": "C19H20INO3", "space_group": "P1", "property": "relaxed structure and formation energy", "method": {"name": "r²SCAN+rVV10", "program": "dft", "known_error": "On molecular and organic crystals with hydrogen in our tests, none with a Hubbard U, it put 14 formation energies 0.1 eV per atom below their measured enthalpies, and made volumes 5% too small, on average. Its competing phases and elements may have used any of our builds. Put on one zero, their energies agreed within 0.13 meV per atom in nine of ten, but about one magnetic run in fifty ended in another state."}, "notes": ["The values with spin–orbit coupling rest on a further run, with no atom moved. All the others leave it out.", "The hull is built from a list of measured and predicted phases of these elements, in the same method. Most of those were relaxed by a learned potential and then loosely by DFT, which in a few left the potential's cell as it was.", "The formation energy leaves out zero-point energy, which matters with so much hydrogen.", "The cohesive energy is relative to free atoms, and not to free molecules.", "An organic compound can lie far above the hull and still keep, since its bonds change only over high barriers.", "The groups are judged by their atoms' distances, and leave out bonds to metals.", "A label such as C1 counts that element's sites, in the structure's order.", "The formation energy is relative to graphite, H₂ molecules, O₂ molecules, N₂ molecules and solid I₂.", "Our list of phases has no other structure of this formula, so none was compared."], "caution": "Some of these results are doubtful; see the notes after them.", "values": {"formation_energy_eV_per_atom": -0.18, "energy_above_hull_meV_per_atom": 180, "cohesive_energy_eV_per_atom": 4.91, "band_gap_eV": 1.47, "gap_is_direct": true, "least_direct_gap_eV": 1.47, "density_g_per_cm3": 1.7, "volume_Å3_per_atom": 9.72, "magnetic_order": "none", "formation_energy_with_spin_orbit_eV_per_atom": -0.179, "band_gap_with_spin_orbit_eV": 1.47, "least_direct_gap_with_spin_orbit_eV": 1.47, "covalent_groups_of_non_metals_per_formula_unit": {"C19H18NO2": 1, "H2O": 1}, "dimensions_of_bonding": 0, "is_polar": true, "nearest_neighbours_Å": {"H–O": 0.98, "C–H": 1.08, "C–O": 1.35, "C–C": 1.36, "C–N": 1.36, "H–I": 2.62}, "neighbours": {"C1, C4, C5, C9, C12, C13, C14, C15, C16, C18 and C19": "1 H at 1.08 to 1.09 Å and 2 C at 1.36 to 1.44 Å (C–C–C 119 to 127°)", "C2 and C17": "3 C at 1.40 to 1.44 Å", "C3 and C10": "1 N at 1.36 to 1.39 Å and 2 C at 1.40 to 1.43 Å", "C6 and C7": "1 O at 1.35 Å and 2 C at 1.38 to 1.41 Å", "C8": "3 H (1 at 1.08 and 2 at 1.09 Å) and 1 N at 1.47 Å", "C11": "3 H at 1.09 Å and 1 O at 1.42 Å", "H1 and H7": "1 O at 0.98 Å, facing 1 I at 2.62 to 2.66 Å (O–H···I 166 to 176°)", "H2, H3, H4, H5, H8, H9, H10, H11, H12, H13, H14, H15, H16, H17, H18, H19 and H20": "1 C at 1.08 to 1.09 Å", "H6": "1 O at 0.99 Å, facing 1 O at 1.68 Å (O–H···O 170°)", "O1": "2 H at 0.98 Å (106° apart)", "O2": "1 H at 0.99 Å and 1 C at 1.35 Å", "O3": "2 C at 1.35 and 1.42 Å (118° apart)", "N": "3 C (1 at 1.36, 1 at 1.39 and 1 at 1.47 Å)", "I": "2 H at 2.62 and 2.66 Å (123° apart)"}, "lowest_mixture_of_other_formulas": [{"formula": "C", "share_of_atoms": 0.375}, {"formula": "CH4", "space_group": "I-43m", "share_of_atoms": 0.284, "formation_energy_eV_per_atom": -0.258, "structure_is_from": "the Materials Project"}, {"formula": "H2O", "space_group": "R-3", "share_of_atoms": 0.204, "formation_energy_eV_per_atom": -1.067, "structure_is_from": "the Materials Project"}, {"formula": "NH4I", "space_group": "P4/nmm", "share_of_atoms": 0.136, "formation_energy_eV_per_atom": -0.499, "structure_is_from": "the Materials Project"}], "energy_above_that_mixture_meV_per_atom": 180}, "measured": ["Measured at 100 K: a = 6.241 Å, b = 8.285 Å, c = 9.196 Å, α = 68.13°, β = 89.42° and γ = 87.72° (Acta Crystallographica E, 2007; COD 2213218). The relaxed volume is 3.0% smaller. In the measured cell, the relaxed fractional coordinates put every atom but H within 0.12 Å of its measured place, and every H within 0.25 Å. A measured place of H is often rough, above all where it was found with X-rays, which hardly see H and put it too near the atom that it is bonded to.", "Measured: volume 10.02 Å³/atom (100 K, diffraction)."], "structure": {"cell": {"a": 6.199, "b": 8.166, "c": 9.17, "alpha": 67.25, "beta": 89.15, "gamma": 86.97}, "sites": [["C", "1a", 0, 0, 0], ["C", "1a", 0.0142, 0.4808, 0.1515], ["C", "1a", 0.0537, 0.5128, 0.9905], ["C", "1a", 0.1136, 0.0787, 0.6866], ["C", "1a", 0.1535, 0.5524, 0.2294], ["C", "1a", 0.1835, 0.092, 0.9421], ["C", "1a", 0.2414, 0.1321, 0.783], ["C", "1a", 0.283, 0.6119, 0.7581], ["C", "1a", 0.3215, 0.6487, 0.1513], ["C", "1a", 0.3656, 0.6764, 0.9915], ["C", "1a", 0.4972, 0.2583, 0.5799], ["C", "1a", 0.5411, 0.7796, 0.9083], ["C", "1a", 0.6873, 0.8442, 0.9787], ["C", "1a", 0.7019, 0.3176, 0.1475], ["C", "1a", 0.7359, 0.3574, 0.9862], ["C", "1a", 0.8381, 0.3813, 0.228], ["C", "1a", 0.8706, 0.9442, 0.9049], ["C", "1a", 0.9081, 0.4541, 0.9078], ["C", "1a", 0.9308, 0.9849, 0.747], ["H", "1a", 0.1049, 0.9423, 0.374], ["H", "1a", 0.1184, 0.5351, 0.3506], ["H", "1a", 0.1598, 0.1058, 0.5653], ["H", "1a", 0.1832, 0.7179, 0.6711], ["H", "1a", 0.2502, 0.4849, 0.7531], ["H", "1a", 0.2671, 0.0968, 0.142], ["H", "1a", 0.3573, 0.9297, 0.3825], ["H", "1a", 0.3787, 0.3442, 0.4933], ["H", "1a", 0.4523, 0.6334, 0.7315], ["H", "1a", 0.4243, 0.7065, 0.211], ["H", "1a", 0.53, 0.1363, 0.5589], ["H", "1a", 0.558, 0.8082, 0.7834], ["H", "1a", 0.5677, 0.2391, 0.207], ["H", "1a", 0.6446, 0.3283, 0.5697], ["H", "1a", 0.6259, 0.3098, 0.9224], ["H", "1a", 0.6728, 0.819, 0.1036], ["H", "1a", 0.8139, 0.3568, 0.3518], ["H", "1a", 0.839, 0.9404, 0.6708], ["H", "1a", 0.9259, 0.4848, 0.7827], ["H", "1a", 0.9543, 0.969, 0.1222], ["O", "1a", 0.2327, 0.0121, 0.3394], ["O", "1a", 0.3134, 0.1451, 0.0298], ["O", "1a", 0.4244, 0.22, 0.7371], ["N", "1a", 0.2348, 0.6028, 0.9179], ["I", "1a", 0.7424, 0.769, 0.4478]], "relaxed_in": "r²SCAN+rVV10", "before_relaxation": {"source": "a measured one from the Crystallography Open Database", "space_group": "P1", "cell": {"a": 6.241, "b": 8.285, "c": 9.196, "alpha": 68.13, "beta": 89.42, "gamma": 87.72}, "sites": [["C", "1a", 0, 0, 0], ["C", "1a", 0.0159, 0.4874, 0.1488], ["C", "1a", 0.0542, 0.5149, 0.9897], ["C", "1a", 0.1149, 0.0763, 0.6892], ["C", "1a", 0.1567, 0.5588, 0.2264], ["C", "1a", 0.1823, 0.0924, 0.9424], ["C", "1a", 0.2406, 0.1323, 0.7849], ["C", "1a", 0.2704, 0.6234, 0.7523], ["C", "1a", 0.3267, 0.6504, 0.1492], ["C", "1a", 0.3677, 0.6757, 0.9896], ["C", "1a", 0.4935, 0.26, 0.5834], ["C", "1a", 0.5496, 0.7726, 0.9088], ["C", "1a", 0.686, 0.8456, 0.977], ["C", "1a", 0.7053, 0.3223, 0.1476], ["C", "1a", 0.7406, 0.3549, 0.9882], ["C", "1a", 0.8402, 0.3893, 0.2263], ["C", "1a", 0.8728, 0.943, 0.905], ["C", "1a", 0.9111, 0.4499, 0.909], ["C", "1a", 0.933, 0.9816, 0.7488], ["H", "1a", 0.1208, 0.9384, 0.3705], ["H", "1a", 0.1329, 0.5432, 0.3307], ["H", "1a", 0.1529, 0.1023, 0.5851], ["H", "1a", 0.1781, 0.7147, 0.6834], ["H", "1a", 0.2406, 0.5155, 0.7417], ["H", "1a", 0.2619, 0.1114, 0.1195], ["H", "1a", 0.3428, 0.9374, 0.3745], ["H", "1a", 0.3892, 0.3348, 0.5108], ["H", "1a", 0.4173, 0.6504, 0.7254], ["H", "1a", 0.4177, 0.6972, 0.2014], ["H", "1a", 0.5118, 0.153, 0.566], ["H", "1a", 0.5734, 0.785, 0.8052], ["H", "1a", 0.5914, 0.2558, 0.1995], ["H", "1a", 0.6278, 0.3164, 0.5682], ["H", "1a", 0.6471, 0.3115, 0.9348], ["H", "1a", 0.6578, 0.8322, 0.0802], ["H", "1a", 0.8156, 0.3699, 0.3312], ["H", "1a", 0.8512, 0.9439, 0.6845], ["H", "1a", 0.9314, 0.4709, 0.8033], ["H", "1a", 0.961, 0.9752, 0.1037], ["O", "1a", 0.2354, 0.0044, 0.3428], ["O", "1a", 0.3103, 0.1483, 0.0309], ["O", "1a", 0.4216, 0.224, 0.7395], ["N", "1a", 0.2326, 0.6074, 0.9157], ["I", "1a", 0.7411, 0.7651, 0.4482]]}}, "notes_on_the_results": {"notes": ["DFT reaches this structure both by itself and after a learned potential has taken the relaxation's first steps. No distortion of lower symmetry was looked for, except any that an order of spins or orbitals brings, so the crystal may be unstable against one.", "The strongest bonds, judged by their lengths, form separate C₁₉H₁₈O₂N and H₂O groups and single I atoms, and the shortest contact between those is H–O at 1.68 Å. Between atoms other than H it is O–O at 2.67 Å.", "No moments survive from a start with parallel spins.", "The band gap is direct, at the zone-boundary point k = (0, 0, 0.5). Here k is in the reciprocal axes of the conventional cell.", "In our tests on crystals of molecules, so narrow a gap in r²SCAN+rVV10 was typically 25 to 40% narrower than HSE06's, which may itself be too narrow."]}, "run_times": {"relaxation_and_ground_state": ["The learned potential PET-MAD, first guess at the structure, which DFT may not use (44 atoms): 66 s on 4 vCPUs (AMD EPYC).", "r²SCAN+rVV10 single point, 3 runs (44 atoms): from 6 s (18 k-points) to 13 s (24 k-points, spin-polarised) on 16 vCPUs (AMD EPYC), summing to 29 s.", "r²SCAN+rVV10 relaxation, 5 runs (44 atoms): from 12 s (24 k-points, 2 steps) to 31 s (24 k-points, 13 steps) on 16 vCPUs (AMD EPYC), summing to 1.8 min.", "r²SCAN+rVV10 single point with band energies, 2 runs (44 atoms, 24 k-points): 9 s (bands at 7 k-points) and 28 s (bands at 116 k-points) on 16 vCPUs (AMD EPYC).", "r²SCAN+rVV10+SOC single point with band energies (44 atoms, 18 k-points, bands at 12 k-points): 24 s on 16 vCPUs (AMD EPYC).", "Together these used 57 vCPU-minutes."]}}